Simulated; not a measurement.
{"material": "amorphous Si₉₅Ti₅ oxide", "nominal_atomic_percent": {"O": 66.67, "Si": 31.67, "Ti": 1.67}, "how_its_cells_were_made": "The learned potential PET-MAD-S 1.6 cooled 6 melts of about 99 atoms (starting temperature 4300 to 4500 K) at 95 to 99 K/ps, with its pressure corrected to DFT's, to 45% of their starting temperature, and then to 300 K in a few ps. VASP, in r²SCAN+rVV10 without spin, then relaxed each glass's atoms and volume at 0 K. Springs kept the hot anions from pairing. So fast a quench leaves more disorder than a real glass has, and the composition may really crystallise or unmix.", "cell": "Number 1 of 6. One cell's values scatter about the glass's.", "atoms_in_the_cell": {"O": 66, "Si": 31, "Ti": 2}, "structure": {"method": "A learned potential's quench, last relaxed in r²SCAN+rVV10 by our DFT code.", "cubic_cell_side_angstrom": 11.554, "positions_angstrom": {"O": [[1.31, 5.28, 7.06], [9.19, 2.5, 4.23], [2.51, 9.27, 5.7], [0.62, 2.58, 10.72], [3.27, 4.26, 5.52], [7.03, 0.51, 10.57], [2.71, 8.27, 3.21], [6.16, 7.23, 11.26], [8.01, 0.04, 3.9], [8.74, 11.45, 0.92], [6.03, 4.62, 6.67], [2.71, 10.36, 10.66], [2.37, 4.36, 3.09], [6.66, 10.65, 8.38], [5.2, 8.9, 9.53], [0.2, 9.66, 9.91], [7.34, 1.58, 8.24], [0.77, 8.56, 1.19], [2.65, 6.75, 5.27], [5.83, 4.71, 11.18], [2.27, 0.11, 6.68], [5.19, 3.52, 1.7], [2.83, 0.02, 4.12], [10.27, 2.08, 1.07], [2.49, 1.87, 9.09], [3.83, 5.9, 7.45], [2.15, 9.41, 8.27], [4.72, 9.3, 0.48], [0.26, 0.2, 5.04], [10.13, 4.12, 11.06], [1.64, 6.26, 1.22], [10.84, 4.15, 5.93], [3.15, 4.46, 0.5], [6.83, 6.7, 5.18], [9.27, 2.4, 6.82], [4.24, 0.32, 0.89], [6.17, 8.32, 7.14], [1.83, 2.27, 4.97], [9.87, 9.98, 4.71], [0.05, 0.61, 9.17], [11.26, 11.42, 0.18], [5.93, 5.87, 8.93], [11.13, 6.73, 11.07], [10.61, 5.24, 8.45], [8.47, 11.36, 6.47], [2.03, 1.76, 2.04], [10.6, 0.09, 2.75], [4.47, 3.58, 8.5], [6.03, 4.45, 4.06], [7.31, 9.32, 5.04], [7.28, 9.57, 11.18], [0.57, 9.67, 3.49], [8.18, 5.89, 10.27], [1.91, 7.82, 10.51], [4.17, 2.49, 3.76], [2.55, 10.37, 1.73], [9.37, 10.85, 10.02], [8.33, 4.6, 5.46], [6.75, 2.11, 3.04], [0.52, 3.99, 1.32], [0.38, 3.0, 8.07], [7.07, 1.8, 5.59], [4.9, 0.97, 8.96], [4.39, 10.2, 7.29], [4.82, 8.32, 4.82], [4.37, 2.57, 10.88]], "Si": [[10.98, 11.04, 10.18], [0.88, 2.01, 9.24], [5.07, 4.97, 7.92], [11.09, 10.77, 4.0], [2.72, 5.55, 6.33], [9.44, 3.43, 5.57], [1.63, 9.18, 2.41], [0.95, 7.29, 0.19], [1.94, 4.71, 1.55], [1.78, 9.3, 9.83], [5.86, 8.78, 11.01], [3.61, 10.48, 0.46], [6.8, 5.1, 5.35], [8.05, 1.34, 6.83], [2.81, 3.35, 4.28], [4.02, 2.27, 9.34], [4.63, 3.85, 0.25], [3.2, 8.16, 4.75], [11.18, 3.16, 0.29], [1.81, 0.65, 5.2], [5.57, 3.19, 3.19], [6.44, 0.55, 9.07], [5.59, 9.49, 8.08], [2.8, 10.16, 7.0], [8.39, 10.52, 5.07], [7.81, 1.62, 4.13], [6.56, 5.91, 10.41], [8.11, 10.96, 11.07], [10.22, 0.48, 1.25], [6.27, 8.17, 5.52], [11.54, 4.41, 7.39]], "Ti": [[9.99, 5.62, 10.14], [3.27, 0.79, 2.47]]}}, "density": {"method": "The volume that VASP's r²SCAN+rVV10 gave after the learned potential's quench.", "known_error": "It was 4% from the measured density (root mean square) in 45 oxide glasses and dense films.", "g_per_cm3": 2.18}, "thermal_conductivity": {"method": "Calculated by the harmonic theory of Allen and Feldman, in r²SCAN+rVV10 without spin, by our plane-wave PAW DFT code. That relaxed the cell's atoms again at its volume, to 0.003 eV/Å, and found its force constants by perturbation theory, at 500 eV and Γ. They were interpolated to 4×4×4 wavevectors, with the long-ranged forces of the Born charges. A mode's diffusivity sums its couplings to the others by the heat flux, and we gave that sum's delta function a Gaussian's standard deviation of 1.5 meV, which is four spacings of the lower half of the modes. The modes have Bose–Einstein statistics, and the structure is frozen at every temperature. Anharmonicity, the long free paths of sound waves, any electrons' heat and a film's interfaces are left out.", "known_error": "It usually reads low, and it failed its check on films. For about 55 bulk oxide glasses at room temperature, it gave a median 0.8 of the measured value, and 0.65 to 1.1 for eight in ten. About a quarter of those were measured as diffusivities, which we multiplied by our own heat capacities. For 19 oxide and nitride films the median was 0.8 too, but that range was 0.5 to 1.6, and it predicted the changes between one laboratory's films no better than assuming none. In–Zn and In–Ga–Zn oxides read 0.45 to 0.75, and no oxide of Hf or Zr could be checked. Other temperatures are nearly unchecked, and the cold values can be much lower still, as Si₃N₄'s was at 100 K.", "at_300_k_w_per_m_k": 0.863, "along_x_y_and_z_at_300_k_w_per_m_k": [0.934, 0.864, 0.79], "by_temperature_w_per_m_k": {"100 K": 0.439, "150 K": 0.605, "200 K": 0.719, "250 K": 0.801, "300 K": 0.863, "400 K": 0.947, "500 K": 0.999, "600 K": 1.03}}, "dielectric_response": {"method": "Perturbation theory in r²SCAN+rVV10 by our DFT code, on a shifted 2×2×2 mesh, with the ions' part from the harmonic modes at Γ. One soft mode can dominate that part in a cell.", "known_error": "These weren't themselves checked against measurements. In 356 oxide cells both constants were a median 2% above those of a method in VASP, whose static constant erred by about 25% against measured oxides. That one was 1.6 to 1.8 times too high for five of nine films with much La or Zr, and only 0.4 to 0.6 of the four highest measured constants, those of Nb₂O₅, SrTa₂O₆, LaLuO₃ and a bismuth borate.", "electronic_dielectric_constant": 2.16, "static_dielectric_constant": 3.93, "mean_born_charges_e": {"O": -1.63, "Si": 3.25, "Ti": 3.34}}, "run_times": ["r²SCAN+rVV10 relaxation, perturbation theory with a field and Allen–Feldman sums in our DFT code (99 atoms): 491 s on 16 vCPUs (AMD EPYC)."]}